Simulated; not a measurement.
{"formula": "MgCd2S3", "space_group": "Imm2", "property": "point defect", "of": {"defect": "Mg vacancy"}, "method": {"name": "r²SCAN supercell at one k-point, searched from several starting structures in PBEsol, corrected for its size, and set against HSE06's band edges", "program": "VASP 6.6.1, with our DFT code for the band edges and the permittivity, and pydefect 0.10.1 for the correction", "known_error": "This sort of defect wasn't checked systematically, but donors' levels deeper than 0.1 eV were 0.4 eV from measured ones on average, and anion vacancies' 0.6 eV, and localised holes were up to 0.8 eV too deep; formation energies were 0.5 eV off for Schottky and Frenkel pairs, nearly all in halides, and a like calculation of neutral oxygen vacancies was 0.8 eV off."}, "notes": ["Charges from +4 to −2 were calculated, in a supercell of 48 atoms whose images lie 10.1 Å apart. There, at one mean-value k-point, away from Γ, VASP relaxed 44 defect structures with PBEsol, and then, with r²SCAN, the best at each charge that the defect held. A relaxation stops, often at its first step in the second functional, once it is predicted to gain under 4 meV more in the first or 8 meV in the second, and that gain is counted. One that runs out of steps may have up to 50 meV left. The size correction (after Kumagai and Oba) uses a static permittivity of 7.9 to 8.0 by axis.", "The remaining notes are on the crystal's structure and ground state.", "The gap in r²SCAN is typically 20 to 30% too narrow, by our tests."], "caution": "Some of these results are doubtful; see the notes after them.", "values": {"host_band_gap_eV": 2.78, "stable_charges": [4, 2, -1, -2], "further_charges_may_be_stable": true, "transition_levels": [{"charges": "+4/+2", "above_valence_band_eV": 0.1, "below_conduction_band_eV": 2.67}, {"charges": "+2/-1", "above_valence_band_eV": null, "below_conduction_band_eV": null}, {"charges": "-1/-2", "above_valence_band_eV": 1.59, "below_conduction_band_eV": 1.19, "kind": "hole localised at the defect"}], "formation_energy_with_fermi_level_at_valence_band_top_eV": {"+4": 0.58, "+3": 0.78, "+2": 0.79, "0": 2.75, "-1": 3.57, "-2": 5.17}, "formation_energy_with_fermi_level_in_mid_gap_eV": 2.18, "growth_for_these_energies": {"favours_the_defect": "most", "chemical_potentials_from_elements_at_0_K_eV": {"Mg": -3.35}, "in_equilibrium_with": ["the phases into which the crystal would decompose, in its place", "elemental S", "solid MgS from the Materials Project"]}, "opposite_growth": {"chemical_potentials_from_elements_at_0_K_eV": {"Mg": -1.74}, "in_equilibrium_with": ["the phases into which the crystal would decompose, in its place", "elemental Cd", "solid CdS from the Materials Project", "solid MgS from the Materials Project"], "adds_to_formation_energy_eV": 1.62}, "unpaired_electrons": {"+4": 0, "+2": 0, "-1": 1, "-2": 0}, "capture_of_a_carrier": {"charge_before": -1, "captures": "electron", "zero_phonon_line_eV": 1.19, "relaxation_energy_eV": 0.61, "mean_phonon_energy_meV": 23, "huang_rhys_factor": 26.0, "classical_barrier_to_nonradiative_capture_eV": 0.14, "emission_peak_if_radiative_eV": 0.58, "emission_width_at_300_K_eV": 0.43}}, "structure": {"cell": {"a": 4.107, "b": 12.308, "c": 5.796}, "sites": [["Mg", "2a", 0, 0, 0], ["Cd", "4d", 0, 0.3347, 0.0031], ["S", "2b", 0, 0.5, 0.2676], ["S", "4d", 0, 0.162, 0.2444]], "relaxed_in": "r²SCAN", "starting_structure": "a calculated one from the Alexandria database"}, "ground_state": {"method": "r²SCAN", "program": "our DFT code", "energy_above_hull_meV_per_atom": 12, "magnetic_order": "none"}, "notes_on_the_results": {"notes": ["Aligned by the mean electrostatic potential, HSE06's valence-band top lies 0.40 eV below r²SCAN's, and its conduction-band bottom 0.14 eV above r²SCAN's, whose gap is 2.24 eV with the supercell's settings. Unless it is said below, a deep level stays put while those edges move, so its depth changes by that edge's shift.", "The level (+4/+2) takes more than one electron at once, but there the charge +3 lies 0.09 eV higher, so near that a negative U isn't shown. The level (+2/−1) isn't settled, since if the localised hole comes out too deep, it comes out too near the valence band. The crossing (+2/−2) doesn't depend on that, and lies 1.09 eV above the valence-band top. At the level (−1/−2) the hole is localised on a single S (one with 2 Cd and 1 Mg neighbours). Its energy is taken from the orbital that it empties, in the distorted cell with that orbital filled, since r²SCAN would spread it out, and moves with the valence-band top from r²SCAN to HSE06.", "At a charge of −2, its 4 nearest S (at first 2.45 Å away) move about 0.1 Å inwards. At a charge of +2, one S atom nearby moves 2.3 Å, into the empty site, and then has 2 S at 2.09 Å. At a charge of +4, one S atom nearby moves 2.1 Å, into the empty site, and then has 2 S at 1.98 to 2.12 Å, while one other S atom moves 2.1 Å towards the site, and 4 atoms have between them formed 3 S–S bonds of 1.98 to 2.12 Å. At a charge of −1 the defect has the localised hole. 78% of its orbital is on one S. The S's bond to Mg, of 2.39 Å, lengthens by 0.09 Å, and its 2 bonds to Cd, of 2.48 Å, lengthen by 0.11 Å. The S moves 0.42 Å relative to those neighbours.", "At a charge of 0 it or the atoms near it can rearrange, but the best such structure that was found misses being stable by 0.11 eV where it comes nearest: one S atom nearby moves 1.0 Å, and then has 1 S at 2.10 Å, while one other S atom moves 0.9 Å.", "These energies put the crystal 12 meV per atom above its competing phases of other formulas, which is within the functional's error, so it is taken as level with them, which narrows the chemical potentials' range or fixes them.", "At a charge of −1 the defect can capture an electron from the conduction-band bottom, which frees 1.19 eV. The atoms then move, by 5.1 amu^½ Å in mass-weighted distance, and give 0.61 eV to phonons, so the emission peaks at 0.58 eV. Of that relaxation, 0.16 eV is the correction for the cell's size, mostly for the ions' polarisation beyond it. The motion and its forces are only those within the cell. By the forces that set off that motion, the phonons' mean energy is 23 meV, and so the Huang–Rhys factor is 26. That makes the band 0.28 eV wide at half its height in the cold, and 0.43 eV at 300 K. The two states' parabolas cross 0.14 eV up, which is the classical barrier to capture without light. Any error in HSE06's gap passes into these energies. Stiff modes rule the phonons' mean energy, so the Huang–Rhys factor is a lower bound. In our tests in GaN, this method's emission peaks were 0.15 to 0.9 eV too low.", "At a charge of 0 or above, the vacancy's holes can bond the anions around it in many ways. So further starting structures brought those anions together, or moved one towards the empty site. The most promising new structures, if any, were also relaxed in r²SCAN, and count where it finds them clearly lower. A still lower one isn't ruled out. That near the valence-band top, and at so high a charge, (+4/+2) may not lie in the gap at all, given the error of the correction for the cell's size.", "These numbers aren't settled, and are only for information. Counted from the valence-band top, the runs put the level (+2/−1) at 0.93 eV.", "With the Fermi level less than 0.20 eV below the conduction-band bottom its energy is below zero, so it would form until it had pushed the Fermi level back.", "The size correction reaches 2.4 eV, so the energy at a charge of +4 is less sure. The level (+4/+2) lies inside r²SCAN's own valence band, and would leave the gap if it moved with that edge to HSE06's. Only the nearest neighbours are listed, so longer bonds may be left out. HSE06 often makes so wide a gap too narrow, by a few tenths of an eV or, in the widest, by over 2 eV, so levels may lie further from one edge or both than is given, and one just inside the true gap may be missed. The edges' error also passes into the formation energies of charged states, and of those with a shallow or localised carrier.", "Another form of this crystal is 5 meV per atom lower, so this one may be unstable to a distortion that this supercell can't hold."]}, "run_times": {"this_property": ["Our DFT code, r²SCAN single point (6 atoms, 64 k-points): 7 s on 4 vCPUs (AMD EPYC).", "Our DFT code, HSE06 single point (6 atoms, 72 k-points): 27 s on 16 vCPUs (AMD EPYC).", "Our DFT code, r²SCAN single point with band energies (6 atoms, 135 k-points, bands at 4 k-points): 7 s on 4 vCPUs (AMD EPYC).", "Our DFT code, r²SCAN DFPT Γ-point phonons, permittivity and Born charges with their ground state (6 atoms, 120 k-points, further k-points of its own for the field's response): 30 s on 16 vCPUs (AMD EPYC).", "pydefect, finite-size charge corrections, 52 runs: 2 to 4 s each on 4 vCPUs (AMD EPYC), summing to 2.0 min.", "Its runs, timed or not, include those on the perfect crystal, and any on an element, but not those behind its hull of competing phases."]}}